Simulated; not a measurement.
{"material": "amorphous SiO₂/largely crystalline HfO₂ with an oxide layer of 75% Ta and 25% Be", "family": "dipole layers between amorphous silica and largely crystalline hafnia", "design": {"dopant": "Ta", "codopant": "Be", "share": 25}, "added_cations_1e14_per_cm2": {"Be": 1.81, "Ta": 5.44}, "method": "Learned potentials made this structure. NEP89 quenched the two films, and PET-MAD relaxed them, and then, with every mass set to 25 u, melted the middle of the stack at 5000 K, held it at 3200 K for 4.5 ps, cooled it to 1400 K in 9 ps and then to 100 K, and relaxed it. r²SCAN at 500 eV (PAW, Γ point, dipole correction) then relaxed it for up to 12 steps, towards 0.12 eV/Å. Atoms tagged 0 stayed where the potentials put them, and those tagged 2 moved as one body. The undoped stacks' and crystalline oxides' values were calculated beforehand in the DFT code, with the same PAW files. A threshold shift is the vacuum step of a blank, which is the same stack with a layer of HfO₂, less this stack's.", "check_against_measurements": "This method missed its check: for six elements, differences between mean shifts were 0.32 V off, where 0.25 was allowed and predicting no change gives 0.44. That supports a large change's direction, and not its size. The other quantities are unchecked. No measured shift was compared for Be.", "limits": "There is no silicon channel, gate metal or fixed charge, and the layer was put at the interface by hand. The potentials have no explicit long-range electrostatics. PET-MAD's energies favour large dipoles more than r²SCAN's do, so it probably exaggerates differences between layers. The slab's free faces can set its gap. The melt's height is fixed by an assumed volume for each oxide, which the added thickness mostly repeats.", "note": "This is one small glass. Its step scatters from glass to glass by 0.6 to 1.2 V, depending on the layer, so only the mean of many is a prediction. A state's shares are as the DFT code divides it among the atoms, and another division would give other shares.", "zero_of_the_shifts": "The blank only adds HfO₂ to HfO₂, which should shift nothing, yet its vacuum step lies 0.26 ± 0.05 V from that of the stack with no layer, for an unknown cause. So the zero of these shifts is unsure by about that much, and those from the blank were mostly more negative than the measured ones. This layer's mean shift is negative from the blank and positive from the stack with no layer, so the calculation doesn't show which way it moves a threshold.", "threshold_shift_of_all_cells_V": {"mean": -0.051, "standard_error": 0.069, "cells": 128, "mean_from_the_stack_with_no_layer": 0.214}, "r2SCAN": {"vacuum_step_hafnia_less_silica_eV": -1.689, "slab_gap_eV": 3.992, "highest_filled_state_shares": {"O": 0.95, "Si": 0.0, "Hf": 0.05, "Ta": 0.0, "Be": 0.0}, "lowest_empty_state_shares": {"O": 0.35, "Si": 0.0, "Hf": 0.11, "Ta": 0.54, "Be": 0.0}, "threshold_shift_V": 0.045, "largest_force_left_eV_per_angstrom": 0.037, "dopants": {"Be": {"effective_coordination_number": 2.88, "oxygen_bond_angstrom": 1.545, "share_of_its_oxygens_on_Si": 0.33, "share_of_its_oxygens_on_Hf": 0.33}, "Ta": {"effective_coordination_number": 4.69, "oxygen_bond_angstrom": 1.918, "share_of_its_oxygens_on_Si": 0.29, "share_of_its_oxygens_on_Hf": 0.54}}, "Si_O_Si_bridges": 43, "oxygens_on_one_Si": 10, "O_O_bonds": 0}, "structure_from_the_learned_potentials": {"cell_angstrom": [10.5, 10.5, 29.0], "elements": "O O O O O O Si Si Si O O O Si O Si Si Si Si O O O O O Si O O O Si O O Si O O O Si O O O Si O O Si O O O O O Si Si O Si O O O O O Si O O Si O Si O Si Si Si O O Si O O O O Hf Hf O Hf Hf O O Hf O O O Hf O O O O O O O Hf O Hf O O O O O Hf Hf O O O Hf Hf Hf O Hf O Hf O O O Hf O Hf O O O O O Hf O O O O O Hf O O Hf O Hf O O O Hf O O Hf Hf O O O O O Ta O O Ta O Ta O Ta O O O Be Be O Ta O O O O Ta O", "tags": "1100110000001101000110000111010110110110110000010000101110000101010101111222211212222121212221212122212221121111211212122121111222121111111122121111111111111111111111111", "positions_angstrom": [[7.174, 5.498, 11.933], [3.158, 5.418, 10.596], [2.245, 6.961, 5.842], [9.739, 0.756, 5.055], [0.803, 1.223, 10.987], [6.694, 10.266, 10.28], [4.377, 3.445, 6.623], [8.325, 4.834, 6.404], [2.793, 5.748, 6.77], [3.972, 4.904, 5.991], [1.731, 2.239, 8.694], [9.006, 8.667, 5.383], [6.429, 9.84, 11.832], [5.044, 8.98, 11.883], [6.05, 4.673, 8.632], [9.055, 9.782, 13.11], [5.438, 9.182, 6.46], [8.047, 7.608, 6.18], [8.058, 1.578, 6.826], [2.875, 2.83, 11.046], [3.586, 7.906, 10.126], [2.16, 9.079, 7.593], [0.265, 2.458, 6.632], [9.608, 6.411, 8.415], [4.755, 3.789, 8.184], [6.91, 3.946, 9.775], [5.82, 7.073, 13.7], [0.906, 10.1, 11.176], [3.973, 8.956, 5.784], [7.775, 9.078, 12.367], [6.451, 1.424, 6.704], [7.178, 2.806, 12.041], [10.098, 2.972, 14.471], [10.213, 9.863, 7.262], [10.273, 5.019, 11.117], [0.642, 3.904, 10.332], [1.187, 9.284, 5.185], [5.476, 6.026, 9.352], [3.422, 4.222, 11.688], [9.506, 5.06, 7.516], [9.533, 5.937, 9.974], [0.252, 6.459, 13.652], [5.422, 9.258, 8.103], [1.712, 4.614, 7.242], [3.032, 2.526, 6.51], [6.487, 8.022, 6.053], [5.645, 2.652, 5.992], [3.902, 6.437, 9.582], [9.346, 2.083, 5.966], [3.34, 6.514, 8.083], [2.411, 8.58, 6.057], [6.914, 4.845, 7.25], [3.849, 7.948, 15.191], [8.411, 7.38, 7.789], [0.576, 9.456, 9.731], [10.421, 9.435, 12.299], [1.5, 2.522, 10.273], [0.404, 7.352, 8.186], [8.251, 6.157, 5.467], [1.647, 2.975, 7.264], [6.047, 0.08, 5.9], [3.767, 9.275, 10.922], [5.942, 1.275, 8.237], [6.551, 4.104, 11.348], [10.173, 9.781, 5.641], [5.56, 10.495, 9.137], [8.738, 3.546, 5.482], [4.147, 0.029, 9.94], [0.667, 8.96, 8.206], [5.016, 4.092, 11.756], [2.398, 9.678, 11.67], [6.12, 0.523, 12.853], [3.828, 9.405, 18.284], [2.095, 4.535, 22.412], [9.092, 4.529, 22.418], [0.344, 0.393, 22.121], [0.349, 7.118, 23.514], [7.52, 8.274, 19.763], [5.648, 9.113, 20.136], [7.346, 5.644, 22.134], [5.567, 0.169, 18.205], [7.346, 0.395, 22.128], [5.598, 5.974, 23.945], [0.328, 3.115, 21.93], [3.845, 1.865, 23.513], [9.229, 7.541, 17.237], [2.094, 0.725, 23.931], [1.877, 7.184, 19.813], [5.592, 3.163, 23.898], [4.214, 6.499, 18.994], [2.104, 8.418, 23.877], [3.862, 8.367, 21.925], [0.34, 1.866, 23.513], [7.223, 6.932, 15.693], [3.853, 7.12, 23.513], [9.119, 4.414, 20.168], [9.099, 8.416, 23.891], [2.811, 4.439, 13.145], [2.099, 5.978, 23.937], [2.087, 3.165, 23.88], [5.599, 9.78, 22.409], [0.246, 8.462, 19.834], [9.095, 0.72, 23.938], [3.848, 0.395, 22.119], [5.603, 8.416, 23.888], [7.463, 2.738, 19.945], [7.473, 3.267, 16.26], [5.598, 4.529, 22.421], [4.353, 1.84, 14.868], [3.875, 2.849, 16.486], [9.327, 7.046, 19.77], [5.948, 0.748, 14.773], [5.59, 0.72, 23.936], [7.178, 9.257, 17.895], [6.099, 9.324, 15.392], [7.343, 1.866, 23.52], [9.017, 9.508, 20.305], [9.094, 9.779, 22.411], [1.061, 7.752, 14.254], [9.102, 5.973, 23.942], [3.853, 3.116, 21.932], [1.836, 4.383, 20.291], [3.85, 5.642, 22.128], [3.725, 8.206, 19.87], [9.44, 2.481, 16.917], [9.188, 1.84, 19.903], [3.619, 4.207, 18.084], [9.086, 3.163, 23.896], [7.341, 3.113, 21.935], [2.097, 9.784, 22.405], [6.134, 1.321, 19.61], [0.345, 5.641, 22.128], [5.52, 5.005, 18.506], [5.584, 4.046, 16.56], [0.254, 3.06, 19.792], [8.989, 4.908, 16.394], [0.486, 9.603, 18.249], [7.016, 6.493, 18.766], [2.245, 5.515, 18.686], [5.806, 4.233, 20.25], [0.343, 8.366, 21.928], [7.351, 7.12, 23.52], [8.863, 5.616, 18.4], [7.352, 8.364, 21.93], [3.767, 1.257, 17.675], [2.065, 9.942, 16.354], [9.423, 4.082, 12.132], [7.461, 3.944, 18.254], [2.103, 0.069, 18.258], [7.464, 4.31, 14.382], [9.152, 6.775, 13.732], [8.007, 8.476, 16.223], [1.387, 1.719, 18.752], [0.016, 3.748, 16.144], [2.051, 3.524, 15.781], [2.156, 8.155, 15.755], [0.56, 6.077, 12.099], [0.415, 4.549, 18.109], [9.046, 0.897, 12.827], [5.319, 8.07, 14.753], [1.987, 4.361, 14.362], [0.732, 5.267, 14.666], [8.644, 2.672, 13.222], [8.899, 9.407, 14.722], [6.348, 1.423, 16.823], [2.151, 9.717, 20.182], [7.613, 1.888, 14.743], [7.366, 6.088, 13.716], [1.931, 6.865, 17.056]]}, "structure_after_r2SCAN": {"cell_angstrom": [10.5, 10.5, 29.0], "elements": "O O O O O O Si Si Si O O O Si O Si Si Si Si O O O O O Si O O O Si O O Si O O O Si O O O Si O O Si O O O O O Si Si O Si O O O O O Si O O Si O Si O Si Si Si O O Si O O O O Hf Hf O Hf Hf O O Hf O O O Hf O O O O O O O Hf O Hf O O O O O Hf Hf O O O Hf Hf Hf O Hf O Hf O O O Hf O Hf O O O O O Hf O O O O O Hf O O Hf O Hf O O O Hf O O Hf Hf O O O O O Ta O O Ta O Ta O Ta O O O Be Be O Ta O O O O Ta O", "tags": "1100110000001101000110000111010110110110110000010000101110000101010101111222211212222121212221212122212221121111211212122121111222121111111122121111111111111111111111111", "positions_angstrom": [[7.228, 5.634, 11.91], [3.23, 5.433, 10.568], [2.245, 6.961, 5.842], [9.739, 0.756, 5.055], [0.872, 1.282, 10.987], [6.715, 10.289, 10.266], [4.377, 3.445, 6.623], [8.325, 4.834, 6.404], [2.793, 5.748, 6.77], [3.972, 4.904, 5.991], [1.731, 2.239, 8.694], [9.006, 8.667, 5.383], [6.452, 9.982, 11.841], [5.069, 9.122, 11.957], [6.05, 4.673, 8.632], [9.125, 9.946, 13.073], [5.438, 9.182, 6.46], [8.047, 7.608, 6.18], [8.058, 1.578, 6.826], [2.964, 2.858, 11.027], [3.695, 7.93, 10.159], [2.16, 9.079, 7.593], [0.265, 2.458, 6.632], [9.608, 6.411, 8.415], [4.755, 3.789, 8.184], [6.94, 3.99, 9.778], [5.926, 7.228, 13.705], [0.954, 10.16, 11.142], [3.973, 8.956, 5.784], [7.805, 9.248, 12.404], [6.451, 1.424, 6.704], [7.336, 2.972, 12.075], [10.243, 3.15, 14.504], [10.213, 9.863, 7.262], [10.416, 5.142, 11.108], [0.753, 3.983, 10.345], [1.187, 9.284, 5.185], [5.511, 6.051, 9.319], [3.512, 4.254, 11.665], [9.506, 5.06, 7.516], [9.575, 5.97, 9.977], [0.386, 6.68, 13.572], [5.422, 9.258, 8.103], [1.712, 4.614, 7.242], [3.032, 2.526, 6.51], [6.487, 8.022, 6.053], [5.645, 2.652, 5.992], [3.948, 6.469, 9.564], [9.346, 2.083, 5.966], [3.34, 6.514, 8.083], [2.411, 8.58, 6.057], [6.914, 4.845, 7.25], [3.955, 8.238, 15.098], [8.411, 7.38, 7.789], [0.601, 9.498, 9.716], [10.446, 9.521, 12.251], [1.573, 2.575, 10.27], [0.404, 7.352, 8.186], [8.251, 6.157, 5.467], [1.647, 2.975, 7.264], [6.047, 0.08, 5.9], [3.811, 9.313, 10.942], [5.942, 1.275, 8.237], [6.636, 4.216, 11.354], [10.173, 9.781, 5.641], [5.571, 10.496, 9.128], [8.738, 3.546, 5.482], [4.166, 0.053, 9.938], [0.667, 8.96, 8.206], [5.105, 4.136, 11.771], [2.424, 9.702, 11.657], [6.176, 0.728, 12.8], [4.01, 9.744, 18.195], [2.306, 4.956, 22.342], [9.303, 4.95, 22.348], [0.554, 0.814, 22.05], [0.559, 7.539, 23.444], [7.731, 8.649, 19.695], [5.847, 9.521, 20.063], [7.557, 6.065, 22.063], [5.753, 0.516, 18.203], [7.557, 0.816, 22.057], [5.808, 6.396, 23.874], [0.538, 3.536, 21.859], [4.055, 2.286, 23.443], [9.407, 7.843, 17.15], [2.304, 1.146, 23.86], [2.089, 7.568, 19.767], [5.803, 3.584, 23.828], [4.413, 6.88, 18.922], [2.314, 8.839, 23.806], [4.073, 8.788, 21.855], [0.55, 2.288, 23.442], [7.394, 7.165, 15.643], [4.064, 7.542, 23.443], [9.32, 4.803, 20.092], [9.31, 8.837, 23.82], [2.891, 4.514, 13.104], [2.31, 6.4, 23.866], [2.297, 3.586, 23.809], [5.809, 10.201, 22.339], [0.448, 8.836, 19.77], [9.306, 1.141, 23.868], [4.058, 0.816, 22.048], [5.814, 8.838, 23.818], [7.68, 3.129, 19.892], [7.629, 3.51, 16.23], [5.809, 4.95, 22.351], [4.505, 2.124, 14.875], [4.038, 3.182, 16.463], [9.538, 7.428, 19.662], [6.064, 1.0, 14.724], [5.8, 1.141, 23.866], [7.346, 9.581, 17.837], [6.228, 9.557, 15.306], [7.553, 2.288, 23.45], [9.225, 9.887, 20.228], [9.305, 10.2, 22.341], [1.181, 7.98, 14.186], [9.312, 6.394, 23.872], [4.063, 3.537, 21.862], [2.038, 4.766, 20.224], [4.061, 6.063, 22.058], [3.925, 8.584, 19.799], [9.575, 2.796, 16.964], [9.399, 2.23, 19.921], [3.801, 4.59, 18.015], [9.296, 3.584, 23.826], [7.551, 3.534, 21.865], [2.307, 10.205, 22.335], [6.361, 1.708, 19.56], [0.555, 6.062, 22.057], [5.71, 5.373, 18.44], [5.763, 4.332, 16.521], [0.454, 3.444, 19.724], [9.172, 5.205, 16.324], [0.684, 9.925, 18.158], [7.209, 6.863, 18.706], [2.438, 5.9, 18.627], [6.001, 4.638, 20.19], [0.553, 8.787, 21.858], [7.561, 7.541, 23.45], [9.044, 5.976, 18.306], [7.563, 8.786, 21.86], [3.971, 1.627, 17.696], [2.254, 10.288, 16.264], [9.577, 4.272, 12.175], [7.638, 4.308, 18.189], [2.285, 0.424, 18.167], [7.628, 4.526, 14.37], [9.282, 6.983, 13.627], [8.128, 8.733, 16.166], [1.54, 2.085, 18.624], [0.168, 4.025, 16.134], [2.2, 3.798, 15.762], [2.274, 8.484, 15.669], [0.71, 6.26, 12.025], [0.61, 4.91, 18.047], [9.167, 1.055, 12.805], [5.431, 8.312, 14.679], [2.092, 4.557, 14.329], [0.852, 5.488, 14.592], [8.815, 2.837, 13.226], [9.042, 9.623, 14.688], [6.525, 1.693, 16.775], [2.356, 10.129, 20.1], [7.75, 2.099, 14.719], [7.494, 6.284, 13.669], [2.081, 7.23, 16.997]]}, "run_times": ["melt and quench of 2 cells with the learned potential PET-MAD, 64 runs (169 atoms): 2,091 to 5,476 s each on 4 vCPUs (AMD EPYC, Intel Xeon).", "r²SCAN relaxation, 128 runs (169 atoms): 141 to 1,250 s each on 16 vCPUs (AMD EPYC, Intel Xeon).", "HSE06 single point, 4 runs (169 atoms): 439 to 1,078 s each on 16 vCPUs (AMD EPYC, Intel Xeon)."]}